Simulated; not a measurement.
{"formula": "Sc4RuIn3", "space_group": "P4/mmm", "property": "magnetic ground state among collinear orders", "method": {"name": "r²SCAN", "program": "dft", "known_error": "On metals with no moment on V to Ni or in an f shell in our tests, it told rightly whether a magnet has a net moment or is an antiferromagnet in 4 of 7, gave moments to 7 of 18 that have no magnetic order, and made weak magnets' moments several times too large. Its competing phases and elements may have used one too. Put on one zero, their energies agreed within 0.13 meV per atom in nine of ten, but about one magnetic run in fifty ended in another state."}, "notes": ["The moments are spins alone, and a site's is that within a sphere whose radius is about 0.4 of its atom's shortest bond.", "A label such as Sc2 counts that element's sites, in the structure's order.", "r²SCAN can give a metal moments that are too large, or that the real one lacks, and can choose the wrong order."], "caution": "Some of these results are doubtful; see the notes after them.", "values": {"magnetic_order": "antiferromagnetic", "kind_of_order_is_decided_in_this_method": true, "net_moment_μB_per_formula_unit": 0.0, "site_moments_μB": {"Sc2": [0.33, -0.33]}, "list_of_orders": [{"order": "the ground state's order (spins opposed in none of the Sc2–Sc2 pairs at 3.29 Å, all at 4.16 Å and all at 11.27 Å)", "energy_meV_per_magnetic_atom": -3.5}, {"order": "spins opposed in none of the Sc2–Sc2 pairs at 3.29 Å, all at 4.16 Å and none at 11.27 Å", "energy_meV_per_magnetic_atom": -3.3}, {"order": "parallel spins", "energy_meV_per_magnetic_atom": 0}, {"order": "spins opposed in none of the Sc2–Sc2 pairs at 3.29 Å, none at 4.16 Å and all at 11.27 Å", "energy_meV_per_magnetic_atom": 0.8}]}, "structure": {"cell": {"a": 3.297, "c": 15.334}, "sites": [["Sc", "2g", 0, 0, 0.0979], ["Sc", "2g", 0, 0, 0.365], ["Ru", "1c", 0.5, 0.5, 0], ["In", "1d", 0.5, 0.5, 0.5], ["In", "2h", 0.5, 0.5, 0.2329]], "relaxed_in": "r²SCAN", "starting_structure": "a calculated one from the Alexandria database"}, "ground_state": {"method": "r²SCAN", "program": "dft", "energy_above_hull_meV_per_atom": 6}, "notes_on_the_results": {"notes": ["By their coarse meshes of k-points, the list's energies can be several meV off.", "Spins are parallel out to 3.30 Å, and opposed in all of the Sc2–Sc2 pairs at 4.14 Å and in none at 4.66 Å. The spins form alternating (001) layers, 4.1 to 11.2 Å apart.", "This is the lowest state found from 14 collinear starts. The list's distances and energies, per magnetic atom, are from rougher runs with fewer k-points, on the structure relaxed from parallel spins. With the two compared states relaxed and with the full k-points, this state lies 5.6 meV per magnetic atom below parallel spins. The list leaves out further states, from +11.6 up. The atoms that count as magnetic here are half of the Sc."]}}